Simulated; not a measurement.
{"step": "SiFI2* → SiI2* + F*", "face": "tetragonal WSi₂(112)", "about": "Part of a network of reactions for the thermal atomic layer deposition of WSi2 on itself. The slab was cut from the crystal at rev-vdW-DF2's lattice (a = 3.226, c = 7.858 Å), and is 8.4 Å thick, with its lowest 57% of atoms held and Si outermost. In rev-vdW-DF2 it had the lowest surface energy of 19 endings of 9 low-index faces that aren't polar, each in its smallest cell, at chemical potentials midway between those of the film's equilibria with its two neighbouring solids. In rev-vdW-DF2's tests of this slab with Cl, CO and an adatom, a finer k-mesh than the energies' moved an energy of adsorption by up to 0.005 eV (0.3%), a wider cell (where the site was the same) by 0.04 eV (2.4%), and more held layers by 0.09 eV (5.5%), where the percentages are of those energies' mean size. Its outer atoms shift off their symmetric places, in patterns that lie within 0.02 eV a cell of one another. The film is taken to be this form of the crystal, though it may grow in another, or be amorphous.", "method": "Plane-wave PAW DFT in our DFT code. rev-vdW-DF2 made the structures and vibrations, from starts that learned potentials proposed, and r²SCAN+rVV10, optB88-vdW and RPBE are single points on those structures. optB88-vdW is close kin to rev-vdW-DF2, so their agreement shows little, and RPBE has no dispersion, so it binds large fragments too weakly. A star marks what is adsorbed. Each fragment is alone in its cell on a clean face, where a film that grows is crowded and rough. Energies are electronic, with no zero-point energy unless they say so. The slab is W24Si60, with its lowest 48 atoms held, in a cell of 1.24 nm² by 25 Å, with a dipole correction. Its k-mesh is 2×2 shifted for structures and 3×3 for energies, which are extrapolated from a Gaussian smearing of 0.2 eV. Each energy had a search for lower electronic states. rev-vdW-DF2's also tested for a magnet, and the other methods have spin only where it found one. Wavenumbers are with the slab held still, so by the reduced mass the stretch of a bond to one of its atoms is too low, by up to about half where that atom is much the lighter. Reactants and products are each at their lowest found, and apart, from runs that aren't among those timed here. Atoms count as bonded within 1.22 times the sum of their covalent radii plus 0.1 Å, and hollows of different stacking aren't told apart.", "search": "The learned potential PET-MAD began 18 scans and 40 guesses with the bonds half made, and refined the lowest, which it also tried at 24 other places. Another learned potential climbed from 32 copies of the lowest tops. DFT tried 2 of the lowest paths, and a lower one may exist. Moves between sites and conformers are taken to be faster than the step. One calculator jumped between all these structures, which is the likely cause of any warning on its trajectory's energy.", "known_errors": ["Against 15 barriers of small molecules on Ru, Rh, Ir and NiAl, derived from measurements (three are those of functionals that match molecular beams, one of them RPBE), the mean absolute error was 0.41 eV (46% of the mean size) in rev-vdW-DF2, 0.50 (55%) in r²SCAN+rVV10, 0.35 (39%) in optB88-vdW and 0.16 (18%) in RPBE. On average rev-vdW-DF2 put the 7 from the gas 0.56 eV (77%) too low, the 5 splittings on the surface 0.29 eV (31%) too low and the 3 recombinations 0.28 eV (22%) too high. In rev-vdW-DF2, 29 differences between them of over 0.2 eV (0.87 on average) were 58% off, and 86% had the right sign. So rev-vdW-DF2 missed our pass mark (0.2 eV and 25%, with differences under 50% off and 85% right in sign). RPBE met it. Trends between faces are barely tested. No measured case had a halogen, a precursor or a large ligand, or was on Mo or a silicide.", "A random 162 steps were searched again on PET-MAD alone, about three times as hard and from another seed. In rev-vdW-DF2 its top was over 0.1 eV lower (about 14% of a typical barrier) in 24, and that much higher in 11. Only 10 of the lower ones were converged saddles that lead to the products, and those were at most 0.5 eV lower.", "As a test of the program alone, VASP made r²SCAN+rVV10 single points on the same structures for 1099 steps of smaller fragments without spin. Its barriers differed from our DFT code's by a mean 0.004 eV (0.6% of their mean size), and by at most 0.03."], "outcome": "The top is a saddle that was converged on DFT's forces, with a negative curvature along its mode. DFT relaxations from its two sides gave the structures before and after it. Those could stop at 0.05 eV/Å, so either may be a shelf and no true minimum.", "top_above_the_reactants_eV": {"rev-vdW-DF2": 0.9, "r²SCAN+rVV10": 1.06, "optB88-vdW": 0.82, "RPBE": 0.82, "range": "0.24 eV, 27% of their mean size (0.24 eV without RPBE)"}, "reaction_energy_eV": {"rev-vdW-DF2": -0.33, "r²SCAN+rVV10": -0.38, "optB88-vdW": -0.38, "RPBE": -0.39, "range": "0.06 eV, 16% of their mean size (0.05 eV without RPBE)", "signs": "agree"}, "rates": {"about": "By transition-state theory, at kT/h over the highest in free energy of the top and the two sides, with no tunnelling, diffusion or count of equivalent paths. Where two fragments meet, a constant is per site, and is to be multiplied by both coverages. The adsorbate's atoms vibrate harmonically on a rigid slab, with imaginary modes and those under 50 cm⁻¹ raised to that, which understates the entropy of what is loosely bound.", "°C": [200, 300, 400], "forward": {"rev-vdW-DF2_zero_point_change_to_the_top_eV": -0.02, "rev-vdW-DF2_prefactor_over_the_top_at_300_°C_per_s": "2.9e+12", "log10_rate_constant_per_s": {"rev-vdW-DF2": [3.1, 4.7, 5.9], "r²SCAN+rVV10": [1.4, 3.3, 4.7], "optB88-vdW": [3.9, 5.4, 6.5], "RPBE": [3.9, 5.4, 6.5], "range": [2.5, 2.1, 1.8], "range_without_RPBE": [2.5, 2.1, 1.8]}}, "backward": {"rev-vdW-DF2_zero_point_change_to_the_top_eV": -0.02, "rev-vdW-DF2_prefactor_over_the_top_at_300_°C_per_s": "2.6e+12", "log10_rate_constant_per_s": {"rev-vdW-DF2": [-0.5, 1.7, 3.3], "r²SCAN+rVV10": [-2.8, -0.1, 1.8], "optB88-vdW": [-0.2, 2.0, 3.6], "RPBE": [-0.4, 1.9, 3.5], "range": [2.6, 2.1, 1.8], "range_without_RPBE": [2.6, 2.1, 1.8]}}}, "in_rev-vdW-DF2": {"apart": {"SiFI2*": "Si to 2 Si and 1 W; I to 1 Si (×2)", "F*": "F to 1 Si", "SiI2*": "Si to 1 Si and 1 W"}, "along_the_path": {"before": {"eV_against_the_top_on_the_structures_mesh": -0.79, "parting_F1–Si2_Å": 1.61, "bonded": "Si to 1 Si"}, "top": {"eV_against_the_top_on_the_structures_mesh": 0.0, "parting_F1–Si2_Å": 1.77, "bonded": "F to 1 Si; Si to 2 Si"}, "after": {"eV_against_the_top_on_the_structures_mesh": -1.01, "parting_F1–Si2_Å": 3.46, "bonded": "F to 1 Si; Si to 2 Si"}}, "at_the_top": {"bonds_to_the_slab_Å": {"F1–Si(s)": [2.15], "Si2–Si(s)": [2.45, 2.59]}, "own_bonds_Å": {"F1–Si2": 1.77, "Si2–I3": 2.54, "Si2–I4": 2.49}, "bader_charge_e": -0.46, "bader_charges_e": {"F1": -0.89, "Si2": 1.29, "I3": -0.42, "I4": -0.44}, "work_function_eV": {"clean": 4.63, "with_it": 5.0}, "largest_move_of_a_slab_atom_Å": 0.42, "wavenumbers_cm-1": "46i 19 34 47 63 69 163 173 206 313 363 446", "structure_Å": "F1 0.00 0.00 1.82; Si2 1.22 -1.28 1.73; I3 2.90 0.16 2.97; I4 0.06 -2.89 3.24; Si(s) -0.73 0.78 -0.05; Si(s) 0.07 -1.96 -0.49; Si(s) 2.61 -2.54 0.16"}}, "doubts": ["Some of these results are doubtful; see the notes after them."], "notes_on_the_results": {"doubts": ["SiFI2* moves distant atoms of the slab by up to 0.47 Å, so its energy may include a change of the face itself.", "SiI2* has a pose 0.14 eV lower in rev-vdW-DF2 that counts as broken, though its I–Si distance is only 3.29 Å, so its energy depends on where a bond is taken to end."]}, "run_times": ["a search for a fragment's poses with the learned potential PET-MAD (88 atoms): 418 s on 16 vCPUs (AMD EPYC).", "a search for a step's saddles with the learned potential PET-MAD (88 atoms): 2,933 s on 16 vCPUs (Intel Xeon).", "rev-vdW-DF2 search for a saddle and its ends in our DFT code, with the learned potential PET-MAD choosing the steps, 2 runs (88 atoms): 376 to 602 s each on 16 vCPUs (AMD EPYC).", "rev-vdW-DF2 relaxation of a slab in our DFT code (84 atoms): 26 s on 16 vCPUs (AMD EPYC).", "rev-vdW-DF2 single point on a slab in our DFT code, with a search for lower electronic states, 3 runs (84 to 88 atoms): 16 to 720 s each on 16 vCPUs (AMD EPYC, Intel Xeon).", "r²SCAN+rVV10 single point on a slab in our DFT code, with a search for lower electronic states, 2 runs (84 to 88 atoms): 82 to 104 s each on 16 vCPUs (AMD EPYC).", "optB88-vdW single point on a slab in our DFT code, with a search for lower electronic states, 2 runs (84 to 88 atoms): 29 to 35 s each on 16 vCPUs (AMD EPYC).", "RPBE single point on a slab in our DFT code, with a search for lower electronic states, 2 runs (84 to 88 atoms): 19 to 34 s each on 16 vCPUs (AMD EPYC).", "searches for saddles and their ends with a learned potential, and not DFT (88 atoms): 24 s on one shared H100.", "rev-vdW-DF2 force constants of an adsorbate by finite differences in our DFT code (88 atoms): 214 s on 16 vCPUs (AMD EPYC)."]}